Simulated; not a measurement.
{"formula": "Rb2InP2S7", "space_group": "C2/m", "property": "electric field gradients and quadrupole couplings", "method": {"name": "r²SCAN+rVV10", "program": "dft", "known_error": "In our tests on 74 crystals, 83 quadrupole couplings of various elements lay typically 10% from the measured ones, and within 25% four times in five, though small ones can be far off."}, "notes": ["The gradients are for atoms at rest. Vzz is the tensor's principal value of largest size. A coupling is the size of eQVzz/h, for the isotope's tabulated quadrupole moment Q (Stone, IAEA, INDC(NDS)-0833, 2021). A site's number counts its element's sites in the structure's order.", "Spin–orbit coupling is left out, which can move the gradients at and beside In. In our tests it moved some heavy elements' by next to nothing, and Bi's in Bi₂Se₃ by over half.", "The remaining notes are on the crystal's structure and ground state.", "The gap in r²SCAN+rVV10 is typically 20 to 30% too narrow, by our tests."], "caution": "Some of these results are doubtful; see the notes after them.", "values": {"sites": {"Rb": {"Vzz_1e21_V_per_m2": 1.01, "asymmetry": 0.45, "isotope": "87Rb", "quadrupole_coupling_size_MHz": 3.25, "highest_NQR_line_MHz": 1.68}, "In": {"Vzz_1e21_V_per_m2": -8.19, "asymmetry": 0.21, "Vzz_axis": "along c (towards a neighbouring S)", "isotope": "115In", "quadrupole_coupling_size_MHz": 153, "highest_NQR_line_MHz": 25.4}, "P1": {"Vzz_1e21_V_per_m2": -2.19, "asymmetry": 0.73}, "P2": {"Vzz_1e21_V_per_m2": -2.8, "asymmetry": 0.51}, "S1": {"Vzz_1e21_V_per_m2": 18.8, "asymmetry": 0.13, "isotope": "33S", "quadrupole_coupling_size_MHz": 31.6, "highest_NQR_line_MHz": 15.8}, "S2": {"Vzz_1e21_V_per_m2": 19.8, "asymmetry": 0.08, "isotope": "33S", "quadrupole_coupling_size_MHz": 33.2, "highest_NQR_line_MHz": 16.6}, "S3": {"Vzz_1e21_V_per_m2": 16.4, "asymmetry": 0.0, "isotope": "33S", "quadrupole_coupling_size_MHz": 27.4, "highest_NQR_line_MHz": 13.7}, "S4": {"Vzz_1e21_V_per_m2": 17.1, "asymmetry": 0.66, "isotope": "33S", "quadrupole_coupling_size_MHz": 28.8, "highest_NQR_line_MHz": 15.4}, "S5": {"Vzz_1e21_V_per_m2": 16.6, "asymmetry": 0.88, "isotope": "33S", "quadrupole_coupling_size_MHz": 27.9, "highest_NQR_line_MHz": 15.7}}}, "structure": {"cell": {"a": 14.631, "b": 10.745, "c": 8.699, "beta": 110.15}, "sites": [["Rb", "8j", 0.1711, 0.213, 0.6605], ["In", "4g", 0, 0.3107, 0], ["P", "4i", 0.0587, 0, 0.9413], ["P", "4i", 0.3914, 0, 0.6825], ["S", "4i", 0.0008, 0, 0.6995], ["S", "4i", 0.2738, 0, 0.4804], ["S", "4i", 0.3614, 0, 0.9026], ["S", "8j", 0.0283, 0.3403, 0.3034], ["S", "8j", 0.1408, 0.1544, 0.0381]], "relaxed_in": "r²SCAN+rVV10", "starting_structure": "a guess, made by putting other elements into another crystal's structure, and relaxing or resizing it with learned potentials"}, "ground_state": {"method": "r²SCAN+rVV10", "program": "dft", "energy_above_hull_meV_per_atom": 0, "magnetic_order": "none"}, "notes_on_the_results": {"notes": ["By Löwdin's projections, In's p orbital along the axis of Vzz holds 0.54 electrons, and the two across it 0.51 each on average. These counts move charge from anions to cations, so they compare only between sites with like neighbours, and to about 0.03 electron. In our tests an imbalance of under 0.2 electron followed the gradient poorly.", "Where the asymmetry is near 1, Vzz's sign and axis say little."]}, "run_times": {"this_property": ["r²SCAN+rVV10 single point with electric field gradients (24 atoms, 75 k-points): 10 s on 16 vCPUs (AMD EPYC).", "r²SCAN+rVV10 single point (24 atoms, 75 k-points): 40 s on 16 vCPUs (Intel Xeon).", "Together these used 13 vCPU-minutes."]}}